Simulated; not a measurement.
{"formula": "Y4ZnS3", "space_group": "I4/mmm", "property": "optical response and colour of a metal", "method": {"name": "r²SCAN", "program": "dft", "known_error": "In our tests on 21 metals, its reflectance near 633 nm missed the measured one by 4 percentage points in the median, but by 19 to 28 in copper, TiN and AuAl₂, and in an earlier test by 38 in VN."}, "notes": ["The spectrum is that of independent particles, without local fields or spin–orbit coupling. The free electrons' damping isn't calculated, but taken as 0.1 eV. The transitions between bands are smeared by 0.1 eV, and their lifetimes, which would smooth peaks and dips, are left out.", "A reflectance is a flat surface's at normal incidence, and the colour is that of its mirror reflection in daylight. They and ε are means over polarisations. The film is free-standing and has that mean ε, and the sunlight is AM1.5G. The sphere is far smaller than the wavelength, and a value for a range is a mean over photon energy.", "The lowest plasmon is taken as the first energy at which ε₁ rises through zero with an ε₂ under 2, or under 5 if that zero is sharp. The strongest peak of energy loss can lie far higher. Over 8 eV ε₁ often grazes zero, so the plasmon can be many eV wide, and another zero could have counted. Its energy hasn't been tested against measurement."], "structure": {"cell": {"a": 5.617, "c": 11.207}, "sites": [["Y", "4c", 0, 0.5, 0], ["Y", "4e", 0, 0, 0.2531], ["Zn", "2a", 0, 0, 0], ["S", "2b", 0, 0, 0.5], ["S", "4d", 0, 0.5, 0.25]], "relaxed_in": "r²SCAN", "starting_structure": "a calculated one from the Alexandria database"}, "values": {"unscreened_plasma_energy_of_free_electrons_eV": 2.53, "least_unscreened_plasma_energy_over_polarisations_eV": 2.42, "polarisation_of_plasmon_and_onset": "along c", "lowest_plasmon_eV": 12.62, "interband_onset_eV": null, "reflectance_percent": {"450 nm": 34, "550 nm": 38, "633 nm": 46, "650 nm": 46}, "permittivity_at_633_nm": {"ε1": -1.1, "ε2": 11}, "interband_ε2": {"0.5 eV": 46, "0.75 eV": 24, "1 eV": 19, "1.25 eV": 16, "1.5 eV": 14, "2 eV": 10, "3 eV": 6.9, "5 eV": 4.7}, "plasmonic_quality_−ε1/ε2_at_633_nm": 0.1, "colour_CIELAB": {"L*": 69, "a*": 4, "b*": 6, "C*": 7}, "sunlight_absorbed_by_an_opaque_piece_percent": 53, "daylight_through_a_10_nm_film_percent": 45, "width_of_hyperbolic_range_eV": 0.0, "absorption_of_a_small_sphere_in_water_um2_per_um3": {"400 to 700 nm": 26, "700 to 1350 nm": 9.0}, "mean_interband_ε2_from_800_to_2500_nm": 22}, "ground_state": {"method": "r²SCAN", "program": "dft", "energy_above_hull_meV_per_atom": 11, "magnetic_order": "none"}, "notes_on_the_results": {"notes": ["The free electrons' plasma energy is 2.53 eV (2.4 across c and 2.7 along c). The plasmon is given for light polarised along c, where the crystal conducts best. That polarisation's ε₁ first rises through zero at 0.80 eV, but with an ε₂ of 25 that is too damped to count as a plasmon. The lowest zero that is sharp, or has little loss, is the plasmon at 12.62 eV.", "Up to 8 eV, the mean ε₂ of the transitions between bands has a local peak of 7.3 at 7.4 eV. For light polarised along c, the ε₂ of the transitions between bands is already over 1 at 0.3 eV, the lowest energy that is looked at, so no onset is given. A clear window, in which it stays under 1 just above the plasmon, is looked for only where the plasmon lies under 5 eV.", "At 633 nm, depending on the polarisation, it reflects 44% across c and 49% along c, a contrast of 5 points.", "Between 0.5 and 5 eV, a small sphere of it in water absorbs with its most prominent peak at 3.28 eV, where its cross-section for each volume is 43 μm² per μm³ and ε is 0.50 + 5.0i. The sphere's plasmon needs ε₁ near −3.5 and a small ε₂.", "From 0.80 eV to 1.87 eV, ε₁ is negative for one polarisation and positive for another, and that is the widest of several such stretches. But to count as hyperbolic it has to be larger in size than ε₂ in both, and no such range is 0.05 eV wide. Within that stretch it comes nearest at 1.12 eV, where ε is −3.0 + 17i across c and 2.7 + 19i along c."]}, "run_times": {"this_property": ["r²SCAN single point with independent-particle optics (8 atoms, 392 k-points, 196-point k-mesh for the optics, 109 bands, k·p interpolation between the k-points): 41 s on 4 vCPUs (AMD EPYC)."]}}